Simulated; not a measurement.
{"formula": "Li2CeCl6", "space_group": "P-31c", "property": "spin–orbit splittings at the band edges", "method": {"name": "r²SCAN with spin–orbit coupling", "program": "dft", "known_error": "In our tests on 11 semiconductors with no atom heavier than tellurium, r²SCAN's split-off energies were typically 5% under the measured ones (in Carrier and Wei, arXiv:cond-mat/0403409), while its gaps are usually too narrow, and its spin splittings have had only one test against measurement (Sakano et al., arXiv:1205.3005)."}, "notes": ["The bands, and so the gap, were made self-consistent with spin–orbit coupling, with no atom moved.", "The crystal has an inversion, which with time reversal keeps every level twofold, so no band's spins are split.", "Coordinates of k are in the reciprocal axes of the conventional cell.", "The remaining notes are on the crystal's structure and ground state.", "The gap of a halide in r²SCAN+rVV10 is typically 25 to 35% too narrow, by our tests."], "values": {"r²SCAN_gap_without_the_coupling_eV": 1.87, "r²SCAN_gap_with_the_coupling_eV": 1.79, "valence_top_at": "near k = (0.17, 0, 0)", "conduction_bottom_at": "near k = (0.17, 0, 0)", "valence_spin_splitting_meV": 0, "valence_spin_splitting_coefficient_α_eV_Å": 0, "conduction_spin_splitting_meV": 0, "conduction_spin_splitting_coefficient_α_eV_Å": 0}, "structure": {"cell": {"a": 6.517, "c": 11.685}, "sites": [["Li", "2a", 0, 0, 0.25], ["Li", "2c", "1/3", "2/3", 0.25], ["Ce", "2d", "2/3", "1/3", 0.25], ["Cl", "12i", 0.007, 0.3333, 0.1294]], "relaxed_in": "r²SCAN+rVV10", "starting_structure": "a guess, made by putting other elements into another crystal's structure, and relaxing or resizing it with learned potentials"}, "ground_state": {"method": "r²SCAN+rVV10", "program": "dft", "energy_above_hull_meV_per_atom": 19, "magnetic_order": "none"}, "notes_on_the_results": {"notes": ["Without the coupling, neither edge is a threefold level that lies clear of the other bands, so no split-off energy is given."]}, "run_times": {"this_property": ["r²SCAN single point, 2 runs (18 atoms): 9 s (32 k-points) and 18 s (144 k-points) on 4 vCPUs (AMD EPYC).", "r²SCAN single point with band energies (18 atoms, 32 k-points, bands at 31 k-points): 7 s on 16 vCPUs (AMD EPYC).", "r²SCAN single point with band energies, 3 runs (18 atoms, 32 k-points): from 13 s (bands at 12 k-points) to 20 s (bands at 15 k-points) on 4 vCPUs, summing to 47 s.", "r²SCAN+SOC single point with band energies (18 atoms, 32 k-points, with a search for the band edges over many further k-points): 17 s on 16 vCPUs (AMD EPYC).", "Together these used 11 vCPU-minutes."]}}